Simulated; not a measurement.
{"formula": "YMgCu4", "space_group": "F-43m", "property": "dilute substitutional solute", "of": {"solute": "Mn"}, "method": {"name": "r²SCAN supercell, relaxed in a fixed cell and corrected for its strain", "program": "dft", "known_error": "In pure non-magnetic metals, plain r²SCAN missed 22 measured heats of solution by 0.13 eV on average and up to 0.5, 32 changes of volume by 0.6 Å³ and up to 3.8, with transition metals' the worst, and 18 bindings with a vacancy by 0.07 eV and up to 0.2, and all three heats at saturation were 0.3 to 0.7 eV too high; no compound was checked."}, "notes": ["One atom of Mn took the place of one of Mg or Cu or Y in a supercell of 48 atoms that repeats every 10.1 Å, and the atoms were relaxed in the fixed cell. Each of three unlike sites was calculated."], "values": {"replaces": "Mg", "heat_of_solution_from_its_element_eV": 0.1, "chemical_potential_of_the_replaced_atom_for_that_heat_from_its_element_eV": -0.33, "replaces_at_saturation": "Cu", "heat_of_solution_at_saturation_eV": 0.16, "change_of_volume_Å3_per_solute_atom": -3.1, "solute_moment_μB": 4.3}, "structure": {"cell": {"a": 7.169}, "sites": [["Y", "4a", 0, 0, 0], ["Mg", "4c", 0.25, 0.25, 0.25], ["Cu", "16e", 0.6236, 0.6236, 0.6236]], "relaxed_in": "r²SCAN", "starting_structure": "a calculated one from the Materials Project"}, "ground_state": {"method": "r²SCAN", "program": "dft", "energy_above_hull_meV_per_atom": 0, "magnetic_order": "none"}, "notes_on_the_results": {"notes": ["Its heat of solution on Mg is 0.10 eV, counted from antiferromagnetic δ-Mn (space group Im-3m, lower in r²SCAN than its usual form). That is for the growth of the host that favours the solute most, with a chemical potential, counted from the element at 0 K, of −0.33 eV for Mg, in equilibrium with solid YCu₂ from the Materials Project and solid YCu₅ from the Materials Project. The heat would be 0.10 eV on Cu and 0.42 eV on Y, in the growth that favours each. So those differences needn't be site preferences. The Mn prefers the site of Mg to that of Cu by 0.11 eV where the host is grown poorest in Mg, the site of Cu to that of Mg by 0.25 eV where it is poorest in Cu, and the site of Mg to that of Cu by 0.01 eV where it is poorest in Y. At saturation the heat on Cu is 0.16 eV, with chemical potentials, counted from the elements at 0 K, of −0.06 eV for Mn and −0.24 eV for Cu, in equilibrium with solid Mn₂Cu from our own calculations, solid Y₂MgCu₂ from the Materials Project and solid Y₅Mg₁₃Cu₅ from the Materials Project. That heat depends on how stable solid Mn₂Cu really is, for which only a predicted structure was used. The higher the heat at saturation, the less dissolves.", "With the Mn on Mg, relaxing moves the nearest atoms: 12 Cu by 0.01 Å inwards; 4 Y by 0.03 Å inwards. The Mn stays on the site, and as nearest neighbours has 12 Cu at 2.96 Å and 4 Y at 3.07 Å. By the cell's stress and the host's bulk modulus, each atom of Mn would shrink the crystal by 3.1 Å³, or 20% of a mean atom's volume. The Mn has a moment of 4.30 μB. A real solute's may fluctuate or be screened, which this calculation can't show, and its size and heat depend on it. The cell has a net moment of 4.42 μB, along the solute's.", "On Cu the Mn would change the volume by +4.7 Å³, has a moment of 3.74 μB, and has 6 Cu at 2.53 to 2.57 Å, 3 Mg at 2.98 Å and 3 Y at 3.04 Å. On Y it would change the volume by −10.4 Å³, has a moment of 4.31 μB, and has 4 Mg at 2.93 Å and 12 Cu at 2.93 Å.", "No site between the atoms was calculated. Each cell was relaxed again after the Mn had been pushed 0.3 Å off its place, so that no symmetry could hold it. That gained no more than 0.02 eV. A lower form may still have been missed. Zero-point motion and the entropy of vibrations are left out."]}, "run_times": {"this_property": ["Choice of a supercell: 3 s on 16 vCPUs (AMD EPYC).", "r²SCAN single point, 3 runs (6 atoms, 12×12×12 k-mesh): 17 to 19 s each on 4 vCPUs (Intel Xeon), summing to 53 s.", "r²SCAN single point, 6 runs (48 atoms, spin-polarised): from 33 s (3×3×3 k-mesh) to 4.2 min (6×6×6 k-mesh) on 16 vCPUs (Intel Xeon), summing to 13 min.", "r²SCAN relaxation in a fixed cell, 12 runs (48 atoms, 3×3×3 k-mesh): from 20 s (4 steps) to 4.9 min (spin-polarised, 5 steps) on 16 vCPUs (Intel Xeon), summing to 18 min.", "Together these used 8.4 vCPU-hours.", "Its runs, timed or not, include those on the perfect crystal, but not any shared ones behind its elements' energies and its competing phases."]}}